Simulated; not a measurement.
{"property": "binding of a point defect to a dislocation", "host": "GaAs", "host_structure": "zinc-blende", "dislocation": "Frank partial of vacancy type", "burgers_vector": "1/3⟨111⟩, 3.27 Å long", "line": "⟨110⟩", "fault_plane": "{111}", "core": "Ga core", "form": "a bonding that the learned potential proposed, split or spread over 8 Å", "defect": "Mg in place of Ga", "series": ["Substitutes for Ga, and its vacancy, at the Frank partial of vacancy type (Ga core) in GaAs, by defect", "Mg in place of Ga at the dislocations of GaAs, by dislocation"], "definition": "The defect's energy in the perfect crystal less that at its best place found at the core, each over the same cell without it, so that a positive value means attraction. The defect is defined by the atoms added and removed, and may take any shape. The main value has the Fermi level at the middle of each method's own gap, and on each side the charge that HSE06 makes stable there, among those found. The cores' own bands keep their filling.", "cell": "A periodic cell of 616 atoms, 16.0 Å long along the line, has two straight dislocations of opposite sign, joined by a ribbon of intrinsic stacking fault. Each lies 18 Å from the nearest other, and the cell was strained to cancel its mean stress, except along the line. The two cores are chemically unlike, and can carry opposite charges, which shifts each one's electrostatic potential. One dislocation takes the defect.", "method": "Plane-wave PAW DFT in our DFT code, at 0 K, with no vibrations or spin–orbit coupling. Every run has a cutoff of 330 eV (the middle of its fade, and below the program's default for many elements), with our DFT code's larger frozen core for As, and Gaussian smearing of 0.01 eV. r²SCAN relaxed the structures, at its own lattice. The values in HSE06 and a dielectric-dependent r²SCAN hybrid (8.6% exact exchange, which is 1/ε∞ in r²SCAN) are single points on those. Each supercell's energy follows our DFT code's search for lower electronic states, magnetic ones included. The reference is a perfect supercell of 576 atoms with the same length along the line. Forces are under 0.02 eV/Å, at the k-point (¼, ¼, ¼). Charged cells have Kumagai and Oba's correction, with r²SCAN's static permittivity (a mean of 13.7), and the two cells are aligned by the potential at the atoms farthest from the cores. A charge counts only where our own test finds its carriers bound to the defect, and not spread through the cell or along a core. A carrier that only a hybrid's own relaxation would trap is missed.", "search": "At the core the learned potential PET-MAD made 62 relaxations, from unlike sites and from random leaps. At each charge of the main search another learned potential relaxed 42 starts. DFT relaxed 26 structures: the lowest of those and some sites picked for their strain or bonding, and at other charges its own lowest and some with a bond opened. The perfect crystal was searched likewise, with 4 in DFT.", "known_errors": "This kind of calculation missed its small check against measurements. In Si, r²SCAN binds neutral O 44% and neutral B 90% more strongly than measured, and neutral Au 53% more weakly, though measurements average over sites. A weaker check of sites, mostly against images of nitride alloys, passed with 9 of 10: in eight cases in GaN, AlN and diamond (four from one experiment) r²SCAN puts the solute on the observed side of the core, as its size alone would, and in GaN it picks the dislocation that gathers more Al, but not the one that gathers more Mg. Binding energies in other hosts, and the charge levels, are unchecked. In 15 repeats, a cell with 1.8 times the atoms changed r²SCAN's binding by 0.025 eV (3%) on average, and by up to 0.08 eV (20%) for a charged dopant in GaAs. In 5, a longer line changed it by 0.016 eV (1%) on average. In 29 random cases, two searches from different seeds, one twice as wide and neither with exchanges of atoms, gave main values within 0.05 eV in 25. For a vacancy and an interstitial in SiC they differed by 0.6 and 0.7 eV (19 and 66%). In 6 cases the energy at some charge differed by over 0.1 eV, so the other charges and the levels are less sure. On 67 bindings in 14 semiconductors, r²SCAN in VASP differed by 0.024 eV (2%) on average, and at most by 0.18 eV (43%), for Cu in InP. That leaves out five in which VASP ended in another spin state, and those in which it gave no value. In 58 tests of r²SCAN, PBEsol and RPBE on small cells, these settings gave forces within 0.5% of those at 600 eV with the default cores.", "doubts": ["A charged defect's binding here includes the electrostatic potential of a charged line, which depends on the distance to the other core, and in a real crystal on its screening."], "charge": {"at_the_core": -1, "in_the_perfect_crystal": -1}, "binding_energy_eV": {"r²SCAN": 0.68, "HSE06": 0.68, "dielectric-dependent r²SCAN hybrid": 0.7}, "agreement": "All find attraction. They span 0.02 eV, or 3% of their mean size.", "by_charge": {"+3": {"r²SCAN at the core": "3 As + 2 Ga at 2.55–3.02 Å, 0.0 μB, but not stable while the clean core is neutral, so the core itself may hold these carriers", "r²SCAN in the perfect crystal": "not calculated"}, "+2": {"r²SCAN at the core": "3 As + 2 Ga at 2.53–3.00 Å, 1.0 μB, but not stable while the clean core is neutral, so the core itself may hold these carriers", "r²SCAN in the perfect crystal": "not calculated"}, "+1": {"r²SCAN at the core": "3 As + 2 Ga at 2.51–2.99 Å, 0.0 μB", "r²SCAN in the perfect crystal": "leaves holes in a band"}, "0": {"r²SCAN at the core": "3 As + 2 Ga at 2.50–3.00 Å, 1.0 μB, and metastable, as freeing carriers to a band gains 0.15 eV", "r²SCAN in the perfect crystal": "leaves holes in a band"}, "−1": {"r²SCAN at the core": "4 As at 2.59–2.68 Å, 0.0 μB", "r²SCAN in the perfect crystal": "4 As at 2.54 Å, 0.0 μB", "binding_eV": {"r²SCAN": 0.68, "HSE06": 0.68}}}, "charge_levels": {"about": "Transitions between the charges that count, in eV above the perfect crystal's valence edge, so with no shallow, hydrogen-like ones. HSE06 has only the charges that r²SCAN makes stable in or near its gap, at the core or in the crystal. The core's are given only within the window in which the clean core stays neutral, as judged by the clean array's bands and by opening a bond to trap two carriers.", "r²SCAN": {"crystal's_gap": 0.96, "in_the_perfect_crystal": "none found", "window": [0.09, 0.85], "at_the_core": "none found", "binding_eV_with_the_Fermi_level_at_the_window's_ends": [0.68, 0.68]}, "HSE06": {"crystal's_gap": 1.36, "in_the_perfect_crystal": "none found", "window": [0.1, 1.22], "at_the_core": {"+1/−1": 0.3}, "binding_eV_with_the_Fermi_level_at_the_window's_ends": [1.09, 0.68]}}, "by_place": {"about": "r²SCAN's binding at each unlike place that it relaxed, with the charge −1 there and in the perfect crystal.", "columns": ["x from the core's middle (Å)", "y", "the clean site's volume (% over the crystal's)", "nearest atoms", "binding (eV)"], "rows": [[5.2, -1.4, 13.6, "4 As at 2.59–2.68 Å", 0.68], [5.2, -1.4, 12.8, "4 As at 2.58–2.67 Å", 0.64], [3.2, 2.4, 8.0, "4 As at 2.56–2.62 Å", 0.48], [-2.3, 0.1, -3.2, "4 As at 2.48–2.63 Å", 0.36], [-6.7, 13.2, -0.2, "4 As at 2.53–2.54 Å", 0.02, "between the dislocations"], [0.5, -0.1, 9.4, "3 As + 2 Ga at 2.49–2.98 Å", -0.13], [-3.5, 3.3, -5.7, "4 As at 2.49–2.52 Å", -0.36]]}, "structures_in_r²SCAN": {"about": "Of the main states. Atoms are given in Å from the guest, with z along the line, and at the core y normal to {111}. The crystal's nearest neighbours are 2.45 Å apart. A Löwdin charge depends on its basis, and suits only a comparison of the two places.", "clean_core": {"period_ang": 8.02, "in_8.02_ang_of_line": {"rings_of_3_4_5_or_7_atoms": {"4": 2, "5": 7, "7": 6}, "atoms_without_their_four_usual_neighbours": {"As bonded to 5 Ga": 2, "Ga bonded to 3 As and 1 Ga": 6}}, "shortest_and_longest_bonds_ang": {"Ga–As": [2.38, 2.72], "Ga–Ga": [2.4, 2.47]}, "least_and_greatest_bond_angle_deg": [75, 157]}, "at_the_core": {"ang_from_the_core's_middle": 5.4, "side": "away from the extra half-plane (stretched)", "clean_site's_Voronoi_volume_percent_over_the_crystal's": 13.6, "clean_site's_neighbours": {"As": 4}, "electron's_potential_energy_at_the_clean_site_over_the_far_atoms'_eV": -0.22, "nearest_atoms": "4 As at 2.59–2.68 Å", "ang_off_its_site": 0.13, "host_atoms_that_moved_over_0.3_bonds": 0, "Lowdin_charge_e": 1.41, "moment_added_to_the_cell_muB": 0.0, "charge_correction_eV": 0.05, "atoms": ["Mg 0.00 0.00 0.00", "As 1.33 -0.92 -2.02", "As 1.33 -0.92 2.02", "As -2.14 -1.54 -0.01", "As 0.09 2.68 -0.01", "Ga 0.14 -0.15 4.00", "Ga 0.14 -0.15 -4.00", "Ga -3.45 -1.10 1.97", "Ga -3.45 -1.11 -2.00", "Ga 3.64 -0.04 -2.02", "Ga 1.31 -3.41 -2.02", "Ga 1.38 3.40 1.97", "Ga 3.65 -0.04 2.04", "Ga 1.32 -3.41 2.03", "Ga 1.38 3.40 -2.00"]}, "in_the_perfect_crystal": {"nearest_atoms": "4 As at 2.54 Å", "ang_off_its_site": 0.0, "host_atoms_that_moved_over_0.3_bonds": 0, "Lowdin_charge_e": 1.43, "moment_added_to_the_cell_muB": 0.0, "charge_correction_eV": 0.05, "atoms": ["Mg 0.00 0.00 0.00", "As 1.20 -0.85 2.07", "As 1.20 -0.85 -2.07", "As -2.39 -0.85 0.00", "As 0.00 2.54 0.00", "Ga 0.03 -0.02 4.01", "Ga 0.03 -0.02 -4.01", "Ga -3.49 -0.02 -1.99", "Ga -3.49 -0.02 1.99", "Ga -2.35 -3.27 0.00", "Ga -1.14 3.30 -1.99", "Ga -1.14 3.30 1.99", "Ga 2.30 3.30 0.00", "Ga 1.18 -3.27 -2.03", "Ga 3.47 -0.02 2.03", "Ga 3.47 -0.02 -2.03", "Ga 1.18 -3.27 2.03"]}}, "run_times": ["r²SCAN relaxation of the host alone in the dipole's cell, with a search for lower electronic states, in our DFT code (616 atoms): 56 s on one H200.", "a search of a defect's sites and shapes, with the learned potential PET-MAD, 2 runs (576 to 616 atoms): 136 to 263 s each on 16 vCPUs (AMD EPYC, Intel Xeon).", "r²SCAN relaxation of the defect in the dipole's cell, with a search for lower electronic states, in our DFT code, 25 runs (616 atoms): 56 to 149 s each on one H100.", "relaxations with a learned potential, and not DFT, 8 runs (576 to 616 atoms): 2 to 8 s each on one shared H100.", "r²SCAN relaxation of the defect in the dipole's cell, with a search for lower electronic states, in our DFT code (616 atoms): 1,219 s on 60 vCPUs (AMD EPYC).", "r²SCAN relaxation of the host after the guest has left, in the dipole's cell, with a search for lower electronic states, in our DFT code, 4 runs (616 atoms): 55 to 74 s each on one H100.", "HSE06 single point of the defect in the dipole's cell, with a search for lower electronic states, in our DFT code, 3 runs (616 atoms): 140 to 143 s each on one H100.", "HSE06 single point of the host alone in the dipole's cell, with a search for lower electronic states, in our DFT code (616 atoms): 108 s on one H200.", "r²SCAN relaxation of carriers that the clean core traps, in the dipole's cell, with a search for lower electronic states, in our DFT code, 2 runs (616 atoms): 59 to 102 s each on one H200.", "HSE06 single point of carriers that the clean core traps, in the dipole's cell, with a search for lower electronic states, in our DFT code (616 atoms): 102 s on one H200.", "dielectric-dependent r²SCAN hybrid single point of the defect in the dipole's cell, with a search for lower electronic states, in our DFT code (616 atoms): 164 s on one H100.", "dielectric-dependent r²SCAN hybrid single point of the host alone in the dipole's cell, with a search for lower electronic states, in our DFT code (616 atoms): 134 s on one H200.", "r²SCAN relaxation of the host alone in the perfect supercell, with a search for lower electronic states, in our DFT code (576 atoms): 41 s on one H100.", "r²SCAN relaxation of the defect in the perfect supercell, with a search for lower electronic states, in our DFT code, 4 runs (576 atoms): 48 to 92 s each on one H100.", "HSE06 single point of the defect in the perfect supercell, with a search for lower electronic states, in our DFT code (576 atoms): 115 s on one H100.", "HSE06 single point of the host alone in the perfect supercell, with a search for lower electronic states, in our DFT code (576 atoms): 87 s on one H200.", "dielectric-dependent r²SCAN hybrid single point of the defect in the perfect supercell, with a search for lower electronic states, in our DFT code (576 atoms): 129 s on one H100.", "dielectric-dependent r²SCAN hybrid single point of the host alone in the perfect supercell, with a search for lower electronic states, in our DFT code (576 atoms): 114 s on one H200."]}